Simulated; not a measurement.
{"formula": "Ta6FeGa", "space_group": "Pm-3", "property": "magnetic moments under pressure", "method": {"name": "r²SCAN, from cells of slightly less and more volume with the shape and atoms relaxed, at 0 K", "program": "dft", "known_error": "In our tests of r²SCAN on three strongly magnetic metals, the net moment's fall with pressure was within 12% of the measured one in two of them, but three times too small in YFe₂, and in 29 crystals whose d ln m/d ln V was 1 or more, another meta-GGA found no magnetic order in half, and typically differed by a factor of two in the rest."}, "notes": ["The values leave out spin–orbit coupling.", "The remaining notes are on the crystal's structure and ground state.", "r²SCAN puts the magnetic metals Cr, Fe and Co too low in energy beside many of their compounds, so one that has been made can seem unstable, most of all where that element is among its competing phases.", "r²SCAN can give a metal moments that are too large, or that the real one lacks, and can choose the wrong order."], "values": {"log_moment_slope_with_log_volume": 2.35, "hydrostatic_bulk_modulus_GPa": 191}, "structure": {"cell": {"a": 5.122}, "sites": [["Ta", "6f", 0.2459, 0, 0.5], ["Fe", "1a", 0, 0, 0], ["Ga", "1b", 0.5, 0.5, 0.5]], "relaxed_in": "r²SCAN", "starting_structure": "a calculated one from the Alexandria database"}, "ground_state": {"method": "r²SCAN", "program": "dft", "energy_above_hull_meV_per_atom": 74, "magnetic_order": "antiferromagnetic"}, "notes_on_the_results": {"notes": ["With 2% less and more volume (steps of 0.02 in ln V), and the shape and atoms relaxed, in the same magnetic order, the pressure changes by +3.96 and −3.66 GPa, which is a bulk modulus of 191 GPa.", "The integral of the spin density's size, which is 0.38 μB per atom, changes by −4.89% when squeezed and by +4.52% when stretched, so d ln m/d ln V is 2.35."]}, "run_times": {"this_property": ["r²SCAN relaxation in a fixed cell, 3 runs (16 atoms, 7×7×7 k-mesh, spin-polarised): from 31 s (1 step) to 47 s (3 steps) on 16 vCPUs (Intel Xeon), summing to 2.0 min."]}}